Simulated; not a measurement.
{"formula": "Mg14MnZn", "space_group": "Amm2", "property": "orbital make-up of the electronic states", "method": {"name": "r²SCAN, with Löwdin's projections of the states", "program": "our DFT code", "known_error": "In our tests on 61 crystals, our DFT code and VASP agreed within 0.05 eV on a centre and 1 point on a share nine times in ten, but another choice of orbitals often changes a share by 10 to 60% of itself, and typically moves a centre by 0.1 eV, or by 0.3 for an early metal's d and 0.7 for a metal's p."}, "notes": ["Our DFT code projects the states on free atoms' orbitals, made orthogonal by Löwdin's method, and our own script averages over energy, so counts and shares are approximate.", "A shell's centre is the mean energy of the middle 80% of its filled states, over all its element's atoms, and its marks are the means around their 10% and 90% points. Its count includes its share of the bonds, so a formally empty shell has one too.", "In our tests against measurement (in arXiv:1505.05245 and arXiv:2007.11150), r²SCAN put the d states of Zn and Cd 1.6 to 3.2 eV too high.", "Energies are from the Fermi level, and states are counted down to −12 eV, or −17 for Zn 3d. A shell may have gaps between its marks, so its centre is a mean and needn't be a level. Weight in a distant band can pull a mark far out, and the centre too.", "Densities of states are of both spins, and are converged to about 5%, except beside narrow peaks and in dips. Those at the Fermi level are averaged over about 0.1 eV, so beside a steep edge they take in its tail.", "The remaining notes are on the crystal's structure and ground state.", "r²SCAN can give a metal moments that are too large, or that the real one lacks, and can choose the wrong order."], "caution": "Some of these results are doubtful; see the notes after them.", "structure": {"cell": {"a": 10.043, "b": 6.281, "c": 10.814}, "sites": [["Mg", "2a", 0, 0, 0.0007], ["Mg", "2a", 0, 0, 0.5], ["Mg", "4c", 0.255, 0, 0.167], ["Mg", "4c", 0.2524, 0, 0.6665], ["Mg", "4d", 0, 0.2507, 0.7524], ["Mg", "4e", 0.5, 0.2476, 0.7474], ["Mg", "8f", 0.2633, 0.2498, 0.4214], ["Mn", "2b", 0.5, 0, 0.5032], ["Zn", "2b", 0.5, 0, 0.0007]], "relaxed_in": "r²SCAN", "starting_structure": "a calculated one from the Alexandria database"}, "values": {"filled_shells": {"Mn 3d": {"electrons_per_atom": 5.6, "centre_eV": -3.51, "lower_mark_eV": -4.0, "upper_mark_eV": -1.5}, "Zn 3d": {"electrons_per_atom": 10.0, "centre_eV": -7.36, "lower_mark_eV": -7.4, "upper_mark_eV": -7.3}}, "states_at_the_fermi_level_per_eV_per_atom": 0.37, "mean_states_per_eV_per_atom_in_ranges_from_the_fermi_level": {"−1.5 to 0 eV": 0.39, "−0.3 to 0 eV": 0.37, "0 to 0.3 eV": 0.38, "0 to 1.5 eV": 0.46}, "shares_at_the_fermi_level_percent": {"Mn 3d": 12, "the rest": 88}, "states_at_the_fermi_level_per_eV_per_atom_of_its_element": {"Mn 3d": 0.73, "Zn 3d": 0.005}}, "ground_state": {"method": "r²SCAN", "program": "our DFT code", "energy_above_hull_meV_per_atom": 43, "magnetic_order": "ferromagnetic"}, "notes_on_the_results": {"notes": ["Within 1.5 eV of the Fermi level the density of states, per eV and atom and averaged over about 0.1 eV, is highest (0.53) at +1.15 eV. Within 1.5 eV of the Fermi level it is lowest (0.34) at −0.35 eV.", "The rest of the states lies in shells that aren't named, such as most elements' outer s, or in no orbital, as between the atoms. At the Fermi level it is so large that the named shells are a poor description. Most metals' empty p shells aren't projected on, so their neighbours' counts and shares take in part of that weight."]}, "run_times": {"this_property": ["Our DFT code, r²SCAN single point with density of states, 2 runs (16 atoms, 1,008-point k-mesh for the density of states, spin-polarised): 3.5 min (196 k-points) and 7.5 min (600 k-points) on 16 vCPUs (Intel Xeon)."]}}